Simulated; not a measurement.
{"formula": "Tl2POF5", "space_group": "I4mm", "property": "relaxed structure and formation energy", "method": {"name": "r²SCAN+rVV10", "program": "our DFT code", "known_error": "On layered crystals in our tests, it missed measured formation enthalpies by 0.08 eV per atom and volumes by 1.9% on average; but in 131 F-rich crystals, r²SCAN+rVV10, mostly without a U, made every volume smaller than the measured one, by 6% on average. Its competing phases and elements may have used any of our builds. Put on one zero, their energies agreed within 0.13 meV per atom in nine of ten, but about one magnetic run in fifty ended in another state."}, "notes": ["A learned potential took the relaxation's first steps, and DFT finished it. No distortion of lower symmetry was looked for, except any that an order of spins or orbitals brings, so the crystal may be unstable against one.", "The values with spin–orbit coupling rest on a further run, with no atom moved. All the others leave it out. In our tests on six compounds, our DFT code and VASP differed by 0.01 eV per atom on average in the coupling's effect on the formation energy.", "The hull is built from a list of measured and predicted phases of these elements, in the same method. Most of those were relaxed by a learned potential and then loosely by DFT, which in a few left the potential's cell as it was.", "Without spin–orbit coupling, which lowers free atoms of Tl, Pb, Bi and Po, the cohesive energy is too high.", "A label such as F1 counts that element's sites, in the structure's order.", "The formation energy is relative to hcp Tl, black P (measured enthalpies usually start from red P or else from white P, which lies higher), O₂ molecules and F₂ molecules.", "Our list of phases has no other structure of this formula, so none was compared.", "The gap of a halide in r²SCAN+rVV10 is typically 25 to 35% too narrow, by our tests.", "With spin–orbit coupling a gap in r²SCAN+rVV10 is usually too narrow, so it needn't be nearer the real one than the gap without."], "structure": {"cell": {"a": 5.599, "c": 9.242}, "sites": [["Tl", "4b", 0, 0.5, 0], ["P", "2a", 0, 0, 0.2342], ["O", "2a", 0, 0, 0.0677], ["F", "2a", 0, 0, 0.4223], ["F", "8c", 0.2091, 0.2091, 0.2542]], "relaxed_in": "r²SCAN+rVV10", "before_relaxation": {"source": "a calculated one from the Alexandria database", "space_group": "I4mm", "cell": {"a": 5.809, "c": 9.485}, "sites": [["Tl", "4b", 0, 0.5, 0], ["P", "2a", 0, 0, 0.2334], ["O", "2a", 0, 0, 0.0698], ["F", "2a", 0, 0, 0.4198], ["F", "8c", 0.2047, 0.2047, 0.2538]]}}, "values": {"formation_energy_eV_per_atom": -2.338, "energy_above_hull_meV_per_atom": 77, "cohesive_energy_eV_per_atom": 4.06, "band_gap_eV": 3.75, "gap_is_direct": true, "least_direct_gap_eV": 3.75, "density_g_per_cm3": 6.31, "volume_Å3_per_atom": 16.1, "magnetic_order": "none", "formation_energy_with_spin_orbit_eV_per_atom": -2.293, "band_gap_with_spin_orbit_eV": 3.52, "least_direct_gap_with_spin_orbit_eV": 3.52, "dimensions_of_bonding": 3, "is_polar": true, "nearest_neighbours_Å": {"P–O": 1.54, "P–F": 1.67, "Tl–O": 2.87}, "neighbours": {"Tl": "2 O at 2.87 Å and 2 F at 2.89 Å [TlO₂F₂, with angles of 93, 151 and 155°; 8 more F at 3.03 to 3.09 Å]", "P": "1 O at 1.54 Å and 5 F (4 at 1.67 and 1 at 1.74 Å)", "O": "1 P at 1.54 Å and 4 Tl at 2.87 Å", "F1": "1 P at 1.74 Å and 4 Tl at 2.89 Å", "F2": "1 P at 1.67 Å"}, "shortest_distances_of_other_pairs_Å": {"Tl–Tl": 3.96}, "lowest_mixture_of_other_formulas": [{"formula": "TlPF6", "space_group": "R-3", "share_of_atoms": 0.593, "formation_energy_eV_per_atom": -2.738, "structure_is_by_analogy": true}, {"formula": "TlF", "space_group": "Pbcm", "share_of_atoms": 0.222, "formation_energy_eV_per_atom": -1.889, "structure_is_from": "the Materials Project"}, {"formula": "TlPO3", "space_group": "P-42_1c", "share_of_atoms": 0.185, "formation_energy_eV_per_atom": -2.013, "structure_is_from": "the Materials Project"}], "energy_above_that_mixture_meV_per_atom": 77}, "notes_on_the_results": {"notes": ["Through its 2 O and 2 F, Tl shares edges with 4 Tl, and corners with 4 Tl (Tl–F/O–Tl 151 to 155°) and 4 P. Through its 1 O and 5 F, P shares corners with 8 Tl.", "No moments survive from a start with parallel spins.", "The band gap is direct, at the zone-boundary point k = (0.5, 0.5, 0). Here k is in the reciprocal axes of the conventional cell."]}, "run_times": {"relaxation_and_ground_state": ["The learned potential PET-MAD, first guess at the structure, which DFT may not use (9 atoms): 17 s on 4 vCPUs (Intel Xeon).", "Our DFT code, r²SCAN+rVV10 single point, 2 runs (9 atoms, 75 k-points): 6 s and 13 s (spin-polarised) on 4 vCPUs (Intel Xeon).", "Our DFT code, r²SCAN+rVV10 relaxation (9 atoms, 75 k-points, 8 steps): 15 s on 4 vCPUs (Intel Xeon).", "Our DFT code, r²SCAN+rVV10 relaxation (9 atoms, 245 k-points, 2 steps): 7 s on 16 vCPUs (Intel Xeon).", "Our DFT code, r²SCAN+rVV10 single point with band energies, 2 runs (9 atoms, 75 k-points): 7 s (bands at 4 k-points) and 13 s (bands at 62 k-points) on 4 vCPUs (Intel Xeon).", "Our DFT code, r²SCAN+rVV10+SOC single point with band energies, 2 runs (9 atoms, 75 k-points): 6 s (bands at 8 k-points) and 11 s (with a search for the band edges over many further k-points) on 16 vCPUs (Intel Xeon).", "Together these used 11 vCPU-minutes."]}}